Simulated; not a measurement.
{"material": "amorphous ZrSiO₄", "defect": "Sb in place of Si", "method": "These results are calculated by density functional theory, in the hybrid HSE06 unless a key names another functional. The film is modelled by 6 periodic cells, with no surface, which were chosen from 8 for a low energy, a wide gap and few dangling bonds. First the learned potential PET-MAD-S 1.6 quenched them from the melt at about 70 K/ps, with springs to keep hot anions from pairing. r²SCAN then aged each by keeping whichever of over 100 local disturbances lowered it, and r²SCAN+rVV10 relaxed it to zero stress. Plain r²SCAN then relaxed its atoms once more. Each site is a random Si atom of a cell. The film only relaxes about the defect, and isn't melted or annealed with it, so an impurity that was there during growth may be bonded otherwise. Our plane-wave PAW DFT code relaxed each charge at fixed volume and spin, first in r²SCAN (500 eV) from distorted starts and from the neighbouring charges' structures, and then in HSE06 (450 eV) from the best of those, at Γ. Spin–orbit coupling and zero-point motion are left out. Charged cells have Kumagai and Oba's correction, and vertical levels that of Gake et al., both in our own code, with the film's dielectric constants from perturbation theory in r²SCAN, at Γ in one to three of its cells.", "known_error": "In our tests, mostly on vacancies, H and main-group guests in oxides and nitrides, a site's thermodynamic level in HSE06 moved by 0.05 eV in VASP at the same structures (root mean square), by 0.2 in a cell four times as large, and by 0.2 with 60% more starts, which moved a mean of six sites by 0.1. Most hardly moved, and a few by 1 eV or more. Those starts moved HSE06's vertical levels by 0.4 eV, and formation energies in both HSE06 and r²SCAN by 0.2, apart from two sites in Si₃N₄. Where we compared them, HSE06's gaps of such cells lay from about 1.5 eV under measured ones (SiO₂ and AlN) to about 1 over (Nb₂O₅), so whether a level near an edge is in a real film's gap isn't settled.", "check_against_measurements": "In HSE06, eleven vertical levels in amorphous oxides were 0.9 eV from measured absorption, photoemission and detrapping energies (root mean square), which misses our bar of 0.6, though an absorption also has the attraction that these leave out. The error in a change was 1.2 eV, against 2.1 for predicting none. HSE06's thermodynamic levels in two silicate glasses failed against redox potentials in melts: under 80% of pairs were in order, and changes were worse than predicting none. A melt compensates each charge and these cells don't, and the errors follow the defect's charge, by about 1 eV for each unit.", "definitions": "A level is the Fermi level at which two relaxed charges are equal in energy, whatever barrier lies between them. A vertical level keeps the atoms of its first charge, and has no attraction between electron and hole. Each method's edges are its own highest filled and lowest empty levels of the same cell with nothing added. They can be tail states, and they and the film's own traps can lie on the miscoordinated atoms that a fast quench leaves. U is the level at which a charge gains an electron less that at which it loses one. It is given only at sites where every carrier is on or beside the defect, and the spin on the Sb changes in both steps with no bond between anions made or broken, so its mean needn't be the difference of the mean levels. A carrier counts as spread if under about half of it lies in a sphere of 15 atoms' volume. So small a cell can't hold a shallow, hydrogen-like state. A state with no unpaired electron is spin-restricted. Each method has its own state of each charge, which is the lowest that it found, except that one with a spread carrier has to be 0.7 eV lower to count, and one with a carrier trapped elsewhere 0.5 eV. Charges that weren't tried can be lower, as the film itself can trap further carriers. A bond is any contact within 0.45 Å of the covalent radii's sum that no third atom bridges at over 80°. Formation energies have the Fermi level at the method's own valence edge, and exchange atoms with rhombohedral Sb and Si. They leave out what the glass itself gained, where undoing the defect shows a gain. If the Sb held all the change, its formal valence would be the charge plus 4.", "charges_tried": ["+1", "0", "−1"], "sites": 6, "levels": [{"charges": "+1/0", "above_valence_edge_in_hse06_ev": {"mean": 3.25, "standard_deviation": 0.27, "sites": 6}, "below_conduction_edge_in_hse06_ev": {"mean": 2.32, "standard_deviation": 0.34, "sites": 6}, "above_valence_edge_by_site_in_hse06_ev": [2.8, 3.58, 3.46, 3.26, 3.21, 3.18], "above_valence_edge_in_r2scan_ev": {"mean": 2.27, "standard_deviation": 0.3, "sites": 6}}, {"charges": "0/−1", "above_valence_edge_in_hse06_ev": {"mean": 2.18, "standard_deviation": 0.22, "sites": 6}, "below_conduction_edge_in_hse06_ev": {"mean": 3.39, "standard_deviation": 0.28, "sites": 6}, "above_valence_edge_by_site_in_hse06_ev": [1.84, 2.47, 2.07, 2.17, 2.15, 2.37], "above_valence_edge_in_r2scan_ev": {"mean": 1.41, "standard_deviation": 0.2, "sites": 6}}, {"charges": "+1/−1", "above_valence_edge_in_hse06_ev": {"mean": 2.71, "standard_deviation": 0.23, "sites": 6}, "below_conduction_edge_in_hse06_ev": {"mean": 2.85, "standard_deviation": 0.3, "sites": 6}, "above_valence_edge_by_site_in_hse06_ev": [2.32, 3.03, 2.77, 2.71, 2.68, 2.77], "above_valence_edge_in_r2scan_ev": {"mean": 1.84, "standard_deviation": 0.23, "sites": 6}}], "vertical_levels": [{"from_charge": "+1", "to_charge": "0", "above_valence_edge_in_hse06_ev": {"mean": 5.07, "standard_deviation": 0.21, "sites": 5}, "below_conduction_edge_in_hse06_ev": {"mean": 0.49, "standard_deviation": 0.33, "sites": 5}, "above_valence_edge_by_site_in_hse06_ev": [4.86, 5.23, null, 5.24, 5.2, 4.82], "notes_on_hse06": ["At 1 of the 6 sites there is no value, as a carrier lay away from the defect, the orbital nearest the gap wasn't the defect's, the changed state wasn't found on it, or a calculation failed. The mean leaves such sites out."]}, {"from_charge": "0", "to_charge": "+1", "above_valence_edge_in_hse06_ev": {"mean": 1.07, "standard_deviation": 0.47, "sites": 6}, "below_conduction_edge_in_hse06_ev": {"mean": 4.5, "standard_deviation": 0.53, "sites": 6}, "above_valence_edge_by_site_in_hse06_ev": [0.25, 1.68, 1.2, 1.16, 0.97, 1.15]}, {"from_charge": "0", "to_charge": "−1", "above_valence_edge_in_hse06_ev": {"mean": 4.2, "standard_deviation": 0.46, "sites": 6}, "below_conduction_edge_in_hse06_ev": {"mean": 1.37, "standard_deviation": 0.54, "sites": 6}, "above_valence_edge_by_site_in_hse06_ev": [3.29, 4.52, 4.37, 4.52, 4.27, 4.21]}, {"from_charge": "−1", "to_charge": "0", "above_valence_edge_in_hse06_ev": {"mean": 0.65, "standard_deviation": 0.23, "sites": 6}, "below_conduction_edge_in_hse06_ev": {"mean": 4.91, "standard_deviation": 0.31, "sites": 6}, "above_valence_edge_by_site_in_hse06_ev": [0.64, 0.94, 0.45, 0.8, 0.33, 0.76]}], "u_by_charge_in_hse06_ev": {"0": {"mean": -1.07, "standard_deviation": 0.19, "sites": 6}}, "states_in_hse06": [{"charge": "+1", "sites_where_it_is_the_lowest_of_the_charges_tried_somewhere_in_the_gap": 6, "sites_by_unpaired_electrons": {"0": 6}, "bonds_of_the_added_Sb": {"O": {"mean_number": 4.7, "mean_length_angstrom": 1.91}}, "formation_energy_in_r2scan_ev": {"mean": 3.81, "standard_deviation": 0.49, "sites": 6}}, {"charge": "0", "sites_by_where_its_carriers_lie": {"on or beside the defect": 6}, "sites_where_it_is_the_lowest_of_the_charges_tried_somewhere_in_the_gap": 0, "sites_by_unpaired_electrons": {"1": 6}, "sites_by_element_with_most_spin": {"Sb": 6}, "spin_on_the_added_Sb_where_the_state_has_unpaired_electrons": {"mean": 0.39, "standard_deviation": 0.05, "sites": 6}, "bonds_of_the_added_Sb": {"O": {"mean_number": 4.5, "mean_length_angstrom": 2.02}}, "formation_energy_in_r2scan_ev": {"mean": 6.08, "standard_deviation": 0.31, "sites": 6}}, {"charge": "−1", "sites_by_where_its_carriers_lie": {"on or beside the defect": 6}, "sites_where_it_is_the_lowest_of_the_charges_tried_somewhere_in_the_gap": 6, "sites_by_unpaired_electrons": {"0": 6}, "bonds_of_the_added_Sb": {"O": {"mean_number": 3.5, "mean_length_angstrom": 2.05}}, "formation_energy_in_r2scan_ev": {"mean": 7.49, "standard_deviation": 0.23, "sites": 6}}], "film": {"cells": 6, "atoms_in_a_cell": {"O": 72, "Si": 18, "Zr": 18}, "atoms_of_all_its_cells_by_number_of_bonds_in_r2scan": {"O": {"2": 202, "3": 216, "4": 14}, "Si": {"4": 105, "5": 3}, "Zr": {"5": 14, "6": 57, "7": 35, "8": 2}}, "density_in_r2scan_rvv10_g_per_cm3": 3.78, "static_dielectric_constant_in_r2scan": 10.42, "electronic_dielectric_constant_in_r2scan": 3.32, "gap_in_hse06_ev": 5.57, "gap_in_r2scan_ev": 4.33, "cells_found_to_trap_one_hole_stably_with_nothing_added_in_hse06": "6 of 6", "level_of_that_hole_above_valence_edge_in_hse06_ev": {"mean": 0.85, "standard_deviation": 0.1, "sites": 6}, "cells_found_to_trap_one_electron_stably_with_nothing_added_in_hse06": "6 of 6", "level_of_that_electron_above_valence_edge_in_hse06_ev": {"mean": 5.01, "standard_deviation": 0.16, "sites": 6}}, "run_times": ["a batch of r²SCAN relaxations in our DFT code, 89 runs (108 atoms): 12 to 627 s each on 16 vCPUs (AMD EPYC).", "a batch of HSE06 relaxations in our DFT code, 35 runs (108 atoms): 38 to 241 s each on 16 vCPUs (AMD EPYC).", "a batch of HSE06 single points in our DFT code, 6 runs (108 atoms): 185 to 276 s each on 16 vCPUs (AMD EPYC)."]}